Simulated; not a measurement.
{"formula": "Fe6Pd5Au", "space_group": "Immm", "property": "magnetocrystalline anisotropy and orbital moments", "method": {"name": "r²SCAN with spin–orbit coupling, in the projected form, by second variation, summed by tetrahedra, without the spins' canting", "program": "dft", "known_error": "On 20 ferromagnetic metals in our tests, given their measured structures and orders, it had the measured easy direction for 16 and the anisotropy constant within a factor of two for 10, but another order can reverse its sign. r²SCAN has no unique form for spins that can tilt. On 60 random magnets with small cells, in the DFT code but with smearing, older PAW data and coarser k-meshes, the spin–orbit part in its multicollinear form, which we trust less, differed from the projected form's by a median of 21%, and had the other sign for 6."}, "notes": ["The anisotropy field is 2K/M, the magnetic hardness is √(K/μ₀M²), and the bound on the energy product is for a coercivity as large as that field.", "With so heavy an element, second variation can be a third off a self-consistent result.", "The anisotropy is for 0 K, and includes the dipolar energy. We haven't tested the orbital moments against measurements.", "An element's sites are numbered as they come in the structure.", "The remaining notes are on the crystal's structure and ground state.", "r²SCAN puts the magnetic metals Cr, Fe and Co too low in energy beside many of their compounds, so one that has been made can seem unstable, most of all where that element is among its competing phases.", "r²SCAN can give a metal moments that are too large, or that the real one lacks, and can choose the wrong order."], "values": {"anisotropy_constant_MJ_per_m3": 1.39, "anisotropy_energy_meV_per_magnetic_atom": 0.24, "easy_axis": "b", "direction_is_clear_of_the_k_point_error": true, "anisotropy_field_T": 2.4, "magnetic_hardness_parameter": 0.92, "bound_on_the_energy_product_kJ_per_m3": 415, "spin_magnetisation_T": 1.44, "orbital_moments_μB": {"spins along b": {"Fe1": 0.065, "Fe2": 0.064, "Pd1": 0.031, "Pd2": 0.032, "Pd3": 0.026, "Au": 0.048}, "spins along a": {"Fe1": 0.057, "Fe2": 0.055, "Pd1": 0.034, "Pd2": 0.035, "Pd3": 0.029, "Au": 0.052}}}, "structure": {"cell": {"a": 3.828, "b": 7.589, "c": 11.476}, "sites": [["Fe", "4g", 0, 0.2448, 0], ["Fe", "8l", 0, 0.2526, 0.3319], ["Pd", "2b", 0, 0.5, 0.5], ["Pd", "4i", 0, 0, 0.1673], ["Pd", "4j", 0.5, 0, 0.3329], ["Au", "2c", 0.5, 0.5, 0]], "relaxed_in": "r²SCAN", "starting_structure": "a calculated one from the Alexandria database"}, "ground_state": {"method": "r²SCAN", "program": "dft", "energy_above_hull_meV_per_atom": 29, "magnetic_order": "ferromagnetic"}, "notes_on_the_results": {"notes": ["Spin–orbit coupling is added to the collinear state by second variation. In r²SCAN the spin moments within atomic spheres are Fe1 3.26, Fe2 3.26, Pd1 0.38, Pd2 0.37, Pd3 0.35, Au 0.13 μB. The magnetic atoms are taken to be those of Fe1 and Fe2.", "The easiest direction is b. Spins along a cost 0.242 meV per magnetic atom more, and along c, the hardest, 0.242. The barrier between the first two is K = 1.39 MJ/m³, to within about 0.09 from the k-points and how they are summed.", "In meV per magnetic atom, the energy along a less that along b is made of +0.297 from spin–orbit coupling in second variation with smearing, −0.007 from removing the smearing and −0.048 from the dipolar fields between the atoms (without a sample's shape). Half the change in each element's spin–orbit energy is Fe +0.142, Pd +0.051, Au +0.089. That splits what two elements cause together equally between them, and would add up to the first part if second order were exact.", "Orbital moments are means over a site's atoms, projected on orthogonalised (Löwdin) atomic orbitals, in second variation, and positive where parallel to the atom's spin.", "The dipolar part is summed over the spin density of the run without spin–orbit coupling. It leaves out each atom's field on itself, taking an atom to be all the points that lie nearest to it. With touching spheres as the atoms, it would be −0.046 meV per magnetic atom, in place of −0.048.", "In its projected form, r²SCAN sees the spin density only along the direction that is being tested, so a tilt of the spins away from that direction has no exchange field. Symmetry lets the spins cant when they lie along some of these directions. The projected form leaves out the energy of that canting, which can exceed the whole anisotropy, and reverse its sign.", "The finest k-mesh has 3,000 points. The directions' energies are summed on it by tetrahedra, which have no smearing but converge more slowly with the k-mesh. The density, the spin and orbital moments and the elements' shares have a Gaussian smearing of 0.1 eV. The PAW data and the cutoff, of 561 eV, are the defaults of the DFT code."]}, "run_times": {"this_property": ["r²SCAN single point (12 atoms, 375 k-points, spin-polarised): 97 s on 8 vCPUs (Intel Xeon).", "NumPy and SciPy, dipolar sum over the spin density: 5 s on 8 vCPUs (Intel Xeon).", "r²SCAN single point with force-theorem magnetic anisotropy, continued from the converged state (12 atoms, 375 k-points, 3,000-point k-mesh for the non-self-consistent bands, spin-polarised): 6.1 min on 8 vCPUs (Intel Xeon).", "Together these used 63 vCPU-minutes."]}}